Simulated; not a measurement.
{"fragment": "RuO4", "formula": "RuO4", "covered_by": "CH3CH(CH2)CH3*, 3 in the cell, or 2.8 a nm²", "abbreviations": {"CH3CH(CH2)CH3": "isobutyl, C4H9"}, "face": "RuAl(100)", "about": "Part of a network of reactions for the thermal atomic layer deposition of RuAl on itself. The slab was cut from the crystal at rev-vdW-DF2's lattice (a = 2.993 Å), and is 8.8 Å thick, with its lowest 57% of atoms held and Al outermost. In rev-vdW-DF2 it had the lowest surface energy of 8 endings of 5 low-index faces that aren't polar, each in its smallest cell, at chemical potentials midway between those of the film's equilibria with its two neighbouring solids. In rev-vdW-DF2's tests of this slab with Cl, CO and an adatom, a finer k-mesh than the energies' moved an energy of adsorption by up to 0.02 eV (0.9%), a wider cell (where the site was the same) by 0.02 eV (0.9%), and more held layers by 0.02 eV (1.2%), where the percentages are of those energies' mean size.", "method": "Plane-wave PAW DFT in our DFT code. rev-vdW-DF2 made the structures and vibrations, from starts that learned potentials proposed, and r²SCAN+rVV10, optB88-vdW and RPBE are single points on those structures. optB88-vdW is close kin to rev-vdW-DF2, so their agreement shows little. RPBE has no dispersion, so it binds large fragments too weakly, to the slab and to each other. A star marks what is adsorbed. Energies are electronic, with no zero-point energy unless they say so. PET-MAD ran with D3 dispersion. The slab is Al48Ru36, with its lowest 48 atoms held, in a cell of 1.07 nm² by 27.5 Å, with a dipole correction. Its k-mesh is 2×2 shifted for structures and 3×3 for energies, which are extrapolated from a Gaussian smearing of 0.2 eV. Each energy had a search for lower electronic states. rev-vdW-DF2's also tested for a magnet, and the other methods have spin only where it found one. In a bond or a structure the slab's atoms are marked (s) and the layer's (l), and z is from the slab's highest atom under the layer alone. Atoms count as bonded within 1.22 times the sum of their covalent radii plus 0.1 Å, and hollows of different stacking aren't told apart. Wavenumbers are with the slab held still, so by the reduced mass the stretch of a bond to one of its atoms is too low, by up to about half where that atom is much the lighter. The layer is held still too, so the stretch of a heavy atom's bond to one of its light atoms can be several times too low. The layer's copies are spectators, and whatever the equation names is added to them. Every structure has that same count, which stay whole on the slab but are arranged anew, and its energy is taken against the layer alone, as its own search arranged it, which needn't be the lowest way. What is added can squeeze the spectators into the rest of a small cell, which can cost more than on a wide face at this coverage. Only a metal atom that is added, bare or in a complex, may bond to spectators, and not if one of its ligands is their like. Any other bond to one counts as another species, and so as another step. Whether such a layer would form, or last at a process's temperature, isn't tested here.", "the_layer_alone_in_rev-vdW-DF2": {"copies_by_their_bonds": {"C to 1 Al": 3}}, "known_errors": ["Against 9 binding energies of H, O and small molecules on Ru, Rh and Ir, derived from measurements, the mean absolute error was 0.33 eV (29% of the mean size) in rev-vdW-DF2, 0.49 (43%) in r²SCAN+rVV10, 0.33 (29%) in optB88-vdW and 0.29 (25%) in RPBE. In rev-vdW-DF2, all of them were too strong. RPBE's error is mostly that of NH₃ and two alkanes, which it binds too weakly or not at all. In rev-vdW-DF2, 7 differences between them of over 0.2 eV (0.61 on average) were 25% off, and 100% had the right sign. So rev-vdW-DF2 missed our pass mark (0.2 eV and 25%, with differences under 50% off and 85% right in sign). Trends between faces are barely tested. No measured case had a halogen, a precursor or a large ligand, or was on Mo or a compound.", "In all 26 whole reactions that were checked against tabulated enthalpies (of metal halides, carbonyls and RuO₄), all four methods put the way from the gaseous precursor to the film too far uphill, by a mean 1.6 to 1.9 eV a molecule (47% to 57% of the mean size). Their spread doesn't show this error, and how it's shared among the steps is unknown.", "That check is of clean faces. Among spectators only two values were checked, water's binding among O on Ru and CO's barrier to burning among O on Rh (with 0.44 of a layer, against the measured 0.5), and the mean absolute error was 0.18 eV (20% of the mean size) in rev-vdW-DF2, 0.33 (37%) in r²SCAN+rVV10, 0.18 (21%) in optB88-vdW and 0.27 (30%) in RPBE. These are too few for a pass.", "A lower arrangement may exist. A fragment that is no step's reactant has seldom had such a start.", "Of 161 random states and tops on covered faces, a search twice as long from another seed found one lower by over 0.1 eV for 29 (18%), by 1.12 eV at most, and only a higher one for 25. It found one for 1 of the 2 that had none.", "In 14 random cases with no spin in the narrower cells, VASP's r²SCAN+rVV10 gave the saddles' heights over their two ends within 0.008 eV of this program's on average (1.0% of their mean size), and 0.04 eV at worst."], "search": "The learned potential PET-MAD relaxed 56 starts, and then 32 changes to the lowest. The starts brought the free molecule down onto the layer or into a hole in it, or took its poses from the clean face, so a lower form may lie behind a barrier. Some were set aside, as a spectator rose out of contact with the slab (6 starts). Another learned potential relaxed the lowest again. DFT relaxed 5 of the proposed structures.", "reaction": "RuO4(g) → RuO4*", "its_energy_eV": {"covered": {"rev-vdW-DF2": -7.4, "r²SCAN+rVV10": -7.93, "optB88-vdW": -7.91, "RPBE": -5.23, "range": "2.70 eV, 38% of their mean size (0.53 eV without RPBE)", "signs": "agree"}, "clean": {"rev-vdW-DF2": -7.87, "r²SCAN+rVV10": -8.28, "optB88-vdW": -8.34, "RPBE": -6.24}}, "rise_from_the_clean_face_eV": {"rev-vdW-DF2": 0.48, "r²SCAN+rVV10": 0.35, "optB88-vdW": 0.43, "RPBE": 1.01, "range": "0.66 eV, 116% of their mean size (0.13 eV without RPBE)", "signs": "agree"}, "entrance": "PET-MAD pressed the molecule through the layer onto the slab and lifted it off in several ways, and DFT relaxed only the highest point of the lowest one or two, with the height of its centre held and springs that keep its bonds from stretching far, which can raise it. A point whose layer then moved by over 0.8 Å is passed over, so the easiest way in may be lower. It lay 5.9 Å from the slab, and at -0.54 eV against the free molecule in rev-vdW-DF2. So no clear barrier over the gas was seen, but the potential may hide one further in. The layer moved by up to 0.7 Å in that relaxation, so a point further in may lie higher.", "in_rev-vdW-DF2": {"bonded": "Ru to 2 Al and 2 Ru; O to 2 Al (×4)", "bonded_on_the_clean_face": "Ru to 2 Al and 2 Ru; O to 2 Al (×4)", "bonds_to_the_slab_Å": {"Ru1–Al(s)": [2.31, 2.31], "Ru1–Ru(s)": [2.93, 2.93], "O2–Al(s)": [1.83, 1.87], "O3–Al(s)": [1.83, 1.87], "O4–Al(s)": [1.83, 1.87], "O5–Al(s)": [1.83, 1.87]}, "own_bonds_Å": {"Ru1–O2": 2.1, "Ru1–O3": 2.09, "Ru1–O4": 2.1, "Ru1–O5": 2.1}, "bader_charge_e": "not given, as its basins were doubtful", "work_function_eV": {"the_layer_alone": 3.69, "with_it": 4.64}, "wavenumbers_cm-1": "148 160 196 312 317 335 370 435 448 456 463 485 502 510 521", "to_the_nearest_spectators_Å": ["O2–H(l) 2.75", "O3–H(l) 2.78", "O2–H(l) 3.04"], "structure_Å": "Ru1 0.00 0.00 1.04; O2 -2.07 -0.32 1.19; O3 -0.49 2.03 1.18; O4 0.50 -2.04 1.19; O5 2.06 0.33 1.18; Ru(s) 0.71 1.06 -1.59; Ru(s) -0.72 -1.08 -1.58; Al(s) 1.76 -1.17 0.11; Al(s) -1.75 1.17 0.10; Al(s) -2.75 -1.46 -0.07; Al(s) 0.29 3.09 -0.11; Al(s) -0.30 -3.10 -0.08; Al(s) 2.74 1.46 -0.10; H(l) -4.40 0.85 2.08; H(l) -1.05 4.50 2.31; H(l) -2.35 -3.04 2.52"}, "doubts": ["Some of these results are doubtful; see the notes after them."], "notes_on_the_results": {"doubts": ["RuO4*, with the layer, moves an atom of the slab by about 0.77 Å, so it doesn't simply lie on the face as that was cut.", "RuO4* on the clean face moves an atom of the slab by 0.77 Å, so it doesn't simply lie on the face as that was cut."]}, "run_times": ["a search for a fragment's layers with the learned potential PET-MAD (201 atoms): 7,344 s on 16 vCPUs (AMD EPYC).", "anneals by molecular dynamics, and relaxations with a learned potential, and not DFT (123 atoms): 95 s on one shared H100.", "relaxations with a learned potential, and not DFT, 2 runs (123 to 128 atoms): 2 s each on one shared H100.", "rev-vdW-DF2 relaxation of a slab in our DFT code, 10 runs (123 to 128 atoms): 145 to 770 s each on 16 vCPUs (AMD EPYC, Intel Xeon).", "rev-vdW-DF2 single point on a slab in our DFT code, with a search for lower electronic states, 6 runs (123 to 128 atoms): 60 to 2,699 s each on 16 vCPUs (AMD EPYC, Intel Xeon).", "a search for a fragment's poses with the learned potential PET-MAD (89 atoms): 715 s on 16 vCPUs (AMD EPYC).", "a search for a fragment's poses among spectators with the learned potential PET-MAD (128 atoms): 1,568 s on 16 vCPUs (Intel Xeon).", "r²SCAN+rVV10 single point on a slab in our DFT code, with a search for lower electronic states, 4 runs (123 to 128 atoms): 146 to 401 s each on 16 vCPUs (AMD EPYC, Intel Xeon).", "optB88-vdW single point on a slab in our DFT code, with a search for lower electronic states, 4 runs (123 to 128 atoms): 70 to 111 s each on 16 vCPUs (AMD EPYC).", "RPBE single point on a slab in our DFT code, with a search for lower electronic states, 4 runs (123 to 128 atoms): 45 to 101 s each on 16 vCPUs (AMD EPYC, Intel Xeon).", "rev-vdW-DF2 force constants of an adsorbate by finite differences in our DFT code (128 atoms): 537 s on 16 vCPUs (Intel Xeon).", "rev-vdW-DF2 relaxation with a molecule's height held in our DFT code, with the learned potential PET-MAD choosing the steps, 2 runs (128 atoms): 244 to 319 s each on 16 vCPUs (AMD EPYC)."]}